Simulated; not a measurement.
{"material": "amorphous SiO₂/largely crystalline HfO₂ with an oxide layer of 75% Lu and 25% Ho", "family": "dipole layers between amorphous silica and largely crystalline hafnia", "design": {"dopant": "Ho", "codopant": "Lu", "share": 75}, "added_cations_1e14_per_cm2": {"Ho": 1.81, "Lu": 5.44}, "method": "Learned potentials made this structure. NEP89 quenched the two films, and PET-MAD relaxed them, and then, with every mass set to 25 u, melted the middle of the stack at 5000 K, held it at 3200 K for 4.5 ps, cooled it to 1400 K in 9 ps and then to 100 K, and relaxed it. r²SCAN in our DFT code at 500 eV (PAW, Γ point, dipole correction) then relaxed it for up to 12 steps, towards 0.12 eV/Å. Atoms tagged 0 stayed where the potentials put them, and those tagged 2 moved as one body. The undoped stacks' and crystalline oxides' values were calculated beforehand in our DFT code, with the same PAW files. A threshold shift is the vacuum step of a blank, which is the same stack with a layer of HfO₂, less this stack's. The learned potential is poor for open 4f shells, so it melted Y in place of Ho, and only the DFT relaxation tells the two apart. There Ho is trivalent, with its 4f electrons held in the core, so their levels are left out of the gap.", "check_against_measurements": "This method missed its check: for six elements, differences between mean shifts were 0.32 V off, where 0.25 was allowed and predicting no change gives 0.44. That supports a large change's direction, and not its size. The other quantities are unchecked. No measured shift was compared for Ho. No measured shift was compared for Lu.", "limits": "There is no silicon channel, gate metal or fixed charge, and the layer was put at the interface by hand. The potentials have no explicit long-range electrostatics. PET-MAD's energies favour large dipoles more than r²SCAN's do, so it probably exaggerates differences between layers. The slab's free faces can set its gap. The melt's height is fixed by an assumed volume for each oxide, which the added thickness mostly repeats.", "note": "This is one small glass. Its step scatters from glass to glass by 0.6 to 1.2 V, depending on the layer, so only the mean of many is a prediction. A state's shares are as our DFT code divides it among the atoms, and another division would give other shares.", "caution": "Some of these results are doubtful; see the notes after them.", "zero_of_the_shifts": "The blank only adds HfO₂ to HfO₂, which should shift nothing, yet its vacuum step lies 0.26 ± 0.05 V from that of the stack with no layer, for an unknown cause. So the zero of these shifts is unsure by about that much, and those from the blank were mostly more negative than the measured ones. This layer's mean shift is negative from the blank and positive from the stack with no layer, so the calculation doesn't show which way it moves a threshold.", "threshold_shift_of_all_cells_V": {"mean": -0.136, "standard_error": 0.077, "cells": 128, "mean_from_the_stack_with_no_layer": 0.129}, "r2SCAN": {"vacuum_step_hafnia_less_silica_eV": -2.284, "slab_gap_eV": 3.744, "highest_filled_state_shares": {"Si": 0.01, "O": 0.86, "Hf": 0.01, "Lu": 0.12, "Ho": 0.01}, "lowest_empty_state_shares": {"Si": 0.0, "O": 0.39, "Hf": 0.61, "Lu": 0.0, "Ho": 0.0}, "threshold_shift_V": 0.371, "largest_force_left_eV_per_angstrom": 0.069, "dopants": {"Ho": {"effective_coordination_number": 6.0, "oxygen_bond_angstrom": 2.252, "share_of_its_oxygens_on_Si": 0.18, "share_of_its_oxygens_on_Hf": 0.64}, "Lu": {"effective_coordination_number": 5.02, "oxygen_bond_angstrom": 2.202, "share_of_its_oxygens_on_Si": 0.7, "share_of_its_oxygens_on_Hf": 0.39}}, "Si_O_Si_bridges": 40, "oxygens_on_one_Si": 16, "O_O_bonds": 0}, "structure_from_the_learned_potentials": {"cell_angstrom": [10.5, 10.5, 29.0], "elements": "Si Si O O O O Si Si O Si Si Si O O Si O O O O O Si Si Si O Si Si O O Si Si O Si O O O O O Si Si O O O O O O O O O O O Si O Si O O O Si O O O Si O O O O O O O O Si Si O O O O O O O O Hf Hf O Hf Hf O O Hf O O Hf Hf O O O Hf O O O O O O O Hf O O Hf Hf Hf Hf O O Hf Hf O O O Hf Hf O O O O O O Hf O O Hf Hf O O O O Hf O O Hf O O O Hf O Hf O O O Lu Lu O Ho O O O Lu O Lu Lu Lu O O O O Ho O", "tags": "01010001011101111101010101100000111011110001101110110101101000011001101012222211222222211221121212121111111222211221222111212212121221111122111111111111111111111111", "positions_angstrom": [[0.085, 1.847, 6.276], [0.926, 7.93, 9.233], [5.733, 1.923, 8.939], [2.182, 3.24, 12.02], [9.48, 2.924, 5.645], [9.494, 8.159, 6.216], [8.336, 3.964, 6.272], [1.156, 9.178, 12.177], [6.788, 7.422, 5.986], [3.609, 3.098, 11.306], [6.933, 2.07, 10.066], [3.913, 0.139, 12.265], [6.843, 3.628, 5.697], [1.419, 8.009, 13.316], [5.362, 8.271, 11.079], [0.394, 9.505, 19.702], [7.322, 7.66, 14.115], [8.739, 2.43, 13.35], [8.656, 5.58, 6.167], [7.593, 0.187, 13.604], [0.212, 9.227, 6.567], [10.159, 5.363, 10.345], [4.4, 2.756, 8.544], [8.69, 6.042, 10.572], [8.275, 7.118, 6.648], [7.529, 6.854, 9.765], [0.746, 8.514, 10.731], [4.267, 8.167, 5.205], [3.259, 9.254, 5.955], [3.869, 7.798, 8.323], [1.657, 8.867, 5.844], [5.261, 3.991, 5.958], [6.756, 5.626, 12.31], [4.626, 7.404, 12.221], [0.057, 10.119, 12.861], [4.216, 2.88, 5.333], [5.221, 9.788, 11.679], [7.31, 1.699, 13.0], [7.569, 6.151, 13.58], [3.46, 3.284, 9.714], [1.594, 2.156, 5.727], [10.28, 0.24, 6.08], [2.362, 7.375, 8.751], [4.674, 8.164, 9.637], [2.525, 9.976, 11.776], [8.092, 7.309, 8.268], [8.365, 1.639, 9.42], [4.106, 1.615, 11.625], [6.998, 3.613, 10.54], [3.715, 9.208, 7.525], [6.119, 4.844, 11.075], [6.973, 8.072, 10.715], [5.203, 6.975, 5.884], [6.203, 5.857, 9.787], [8.313, 3.641, 7.852], [4.697, 4.27, 11.66], [7.005, 1.222, 16.536], [0.012, 2.103, 7.878], [0.217, 6.445, 9.253], [4.516, 6.73, 7.324], [3.172, 1.799, 6.004], [5.078, 5.465, 5.258], [3.427, 1.845, 7.615], [0.611, 5.259, 11.707], [10.002, 3.837, 9.779], [3.462, 0.288, 5.448], [4.916, 3.97, 7.57], [4.086, 0.024, 13.838], [6.902, 1.31, 11.468], [9.313, 2.744, 8.746], [1.463, 4.425, 12.846], [0.502, 9.185, 8.186], [10.449, 0.758, 17.974], [4.274, 4.25, 21.982], [1.798, 2.495, 23.74], [4.607, 6.0, 23.794], [9.857, 2.493, 23.795], [1.798, 5.998, 23.741], [5.829, 2.362, 16.651], [6.809, 7.764, 19.64], [3.164, 9.497, 22.267], [7.047, 9.499, 23.739], [5.752, 7.746, 23.369], [0.5, 4.242, 23.37], [4.274, 0.748, 21.983], [1.746, 7.748, 21.782], [0.499, 7.744, 23.369], [3.339, 3.095, 16.019], [6.474, 10.316, 16.018], [0.503, 0.743, 23.37], [8.415, 9.496, 22.267], [9.672, 9.369, 15.909], [2.934, 7.762, 18.252], [9.527, 0.744, 21.982], [4.0, 2.436, 17.926], [6.997, 7.744, 21.782], [2.88, 9.557, 20.143], [1.798, 9.495, 23.74], [8.001, 7.848, 17.988], [7.048, 5.999, 23.742], [2.779, 0.627, 18.02], [8.076, 4.137, 18.11], [6.852, 4.323, 19.695], [5.177, 0.877, 18.637], [5.106, 3.721, 18.968], [1.451, 7.721, 19.606], [1.644, 4.262, 19.728], [3.163, 5.999, 22.268], [5.749, 0.746, 23.37], [4.606, 9.496, 23.794], [7.044, 2.495, 23.739], [1.744, 4.413, 15.892], [9.535, 9.377, 17.988], [9.857, 5.994, 23.792], [1.747, 4.246, 21.784], [4.991, 5.428, 16.67], [8.414, 2.493, 22.268], [8.414, 5.994, 22.267], [4.604, 2.5, 23.795], [8.174, 9.537, 20.004], [2.845, 2.467, 19.957], [2.583, 4.514, 17.95], [9.524, 4.242, 21.983], [7.881, 2.428, 20.071], [3.164, 2.499, 22.267], [6.996, 0.746, 21.783], [0.27, 2.734, 19.503], [5.749, 4.248, 23.371], [9.33, 2.474, 18.057], [6.994, 4.248, 21.784], [6.948, 5.118, 14.764], [1.747, 0.749, 21.782], [9.525, 7.745, 21.98], [4.137, 9.514, 18.605], [8.403, 2.01, 15.996], [1.51, 6.339, 15.688], [6.823, 0.574, 19.763], [0.457, 5.874, 19.673], [4.275, 7.748, 21.981], [9.857, 9.494, 23.794], [1.425, 0.785, 19.522], [8.125, 6.03, 20.108], [4.158, 6.057, 18.378], [5.6, 9.392, 20.04], [2.715, 5.072, 13.732], [6.119, 2.463, 13.755], [5.227, 3.745, 15.104], [5.867, 9.451, 14.138], [2.954, 5.94, 20.158], [6.508, 7.007, 16.192], [0.195, 7.784, 17.941], [5.386, 7.876, 18.033], [9.005, 6.098, 16.074], [10.26, 7.385, 14.944], [0.599, 3.884, 14.153], [3.291, 7.149, 13.872], [9.477, 0.458, 14.378], [9.01, 4.067, 14.915], [4.8, 7.865, 15.146], [5.67, 6.055, 19.724], [9.157, 5.872, 13.549], [10.491, 3.733, 16.808], [9.377, 6.0, 18.151], [7.814, 0.836, 17.98]]}, "structure_after_r2SCAN": {"cell_angstrom": [10.5, 10.5, 29.0], "elements": "Si Si O O O O Si Si O Si Si Si O O Si O O O O O Si Si Si O Si Si O O Si Si O Si O O O O O Si Si O O O O O O O O O O O Si O Si O O O Si O O O Si O O O O O O O O Si Si O O O O O O O O Hf Hf O Hf Hf O O Hf O O Hf Hf O O O Hf O O O O O O O Hf O O Hf Hf Hf Hf O O Hf Hf O O O Hf Hf O O O O O O Hf O O Hf Hf O O O O Hf O O Hf O O O Hf O Hf O O O Lu Lu O Ho O O O Lu O Lu Lu Lu O O O O Ho O", "tags": "01010001011101111101010101100000111011110001101110110101101000011001101012222211222222211221121212121111111222211221222111212212121221111122111111111111111111111111", "positions_angstrom": [[0.085, 1.847, 6.276], [0.91, 7.906, 9.189], [5.733, 1.923, 8.939], [2.186, 3.24, 11.989], [9.48, 2.924, 5.645], [9.494, 8.159, 6.216], [8.336, 3.964, 6.272], [1.149, 9.174, 12.08], [6.788, 7.422, 5.986], [3.612, 3.09, 11.276], [6.945, 2.058, 10.034], [3.877, 0.11, 12.178], [6.843, 3.628, 5.697], [1.421, 8.045, 13.251], [5.371, 8.268, 11.065], [0.351, 9.532, 19.522], [7.305, 7.682, 14.03], [8.752, 2.464, 13.228], [8.656, 5.58, 6.167], [7.641, 0.203, 13.551], [0.212, 9.227, 6.567], [10.166, 5.372, 10.281], [4.4, 2.756, 8.544], [8.707, 6.049, 10.546], [8.275, 7.118, 6.648], [7.532, 6.843, 9.747], [0.685, 8.449, 10.696], [4.267, 8.167, 5.205], [3.259, 9.254, 5.955], [3.869, 7.798, 8.323], [1.657, 8.867, 5.844], [5.261, 3.991, 5.958], [6.745, 5.646, 12.234], [4.651, 7.443, 12.249], [0.071, 10.15, 12.747], [4.216, 2.88, 5.333], [5.219, 9.802, 11.616], [7.339, 1.699, 12.918], [7.577, 6.186, 13.476], [3.458, 3.314, 9.696], [1.594, 2.156, 5.727], [10.28, 0.24, 6.08], [2.362, 7.375, 8.751], [4.668, 8.124, 9.644], [2.515, 9.947, 11.622], [8.092, 7.309, 8.268], [8.373, 1.624, 9.4], [4.085, 1.6, 11.584], [7.024, 3.595, 10.529], [3.715, 9.208, 7.525], [6.125, 4.824, 11.02], [6.973, 8.055, 10.706], [5.203, 6.975, 5.884], [6.214, 5.832, 9.735], [8.313, 3.641, 7.852], [4.721, 4.239, 11.649], [6.97, 1.285, 16.372], [0.012, 2.103, 7.878], [0.198, 6.422, 9.15], [4.516, 6.73, 7.324], [3.172, 1.799, 6.004], [5.078, 5.465, 5.258], [3.427, 1.845, 7.615], [0.663, 5.31, 11.616], [10.001, 3.829, 9.782], [3.462, 0.288, 5.448], [4.916, 3.97, 7.57], [3.996, -0.052, 13.754], [6.893, 1.272, 11.416], [9.313, 2.744, 8.746], [1.481, 4.468, 12.753], [0.502, 9.185, 8.186], [10.406, 0.786, 17.802], [4.202, 4.272, 21.793], [1.726, 2.517, 23.551], [4.535, 6.022, 23.605], [9.785, 2.515, 23.606], [1.726, 6.019, 23.552], [5.803, 2.432, 16.497], [6.755, 7.785, 19.454], [3.092, 9.519, 22.078], [6.975, 9.52, 23.55], [5.68, 7.768, 23.18], [0.428, 4.264, 23.181], [4.202, 0.77, 21.794], [1.674, 7.77, 21.592], [0.427, 7.765, 23.18], [3.31, 3.106, 15.836], [6.407, 10.379, 15.903], [0.431, 0.765, 23.181], [8.343, 9.518, 22.078], [9.643, 9.399, 15.772], [2.889, 7.788, 18.065], [9.455, 0.766, 21.793], [3.976, 2.461, 17.73], [6.925, 7.765, 21.593], [2.834, 9.581, 19.949], [1.726, 9.517, 23.551], [7.96, 7.859, 17.814], [6.976, 6.02, 23.552], [2.738, 0.661, 17.829], [8.043, 4.172, 17.939], [6.808, 4.341, 19.508], [5.13, 0.906, 18.467], [5.065, 3.739, 18.801], [1.41, 7.745, 19.41], [1.608, 4.279, 19.543], [3.091, 6.021, 22.078], [5.677, 0.768, 23.18], [4.534, 9.518, 23.605], [6.972, 2.517, 23.55], [1.74, 4.452, 15.756], [9.492, 9.405, 17.832], [9.785, 6.016, 23.603], [1.675, 4.268, 21.595], [4.953, 5.454, 16.49], [8.342, 2.515, 22.079], [8.342, 6.016, 22.078], [4.532, 2.522, 23.606], [8.119, 9.566, 19.82], [2.804, 2.488, 19.798], [2.569, 4.523, 17.778], [9.452, 4.264, 21.794], [7.838, 2.455, 19.909], [3.092, 2.52, 22.078], [6.924, 0.767, 21.594], [0.24, 2.755, 19.337], [5.677, 4.269, 23.182], [9.303, 2.511, 17.891], [6.922, 4.27, 21.595], [6.955, 5.149, 14.659], [1.675, 0.77, 21.593], [9.453, 7.767, 21.791], [4.102, 9.541, 18.41], [8.377, 2.06, 15.853], [1.528, 6.38, 15.576], [6.769, 0.602, 19.576], [0.425, 5.886, 19.481], [4.203, 7.77, 21.792], [9.785, 9.516, 23.605], [1.386, 0.814, 19.327], [8.075, 6.058, 19.931], [4.119, 6.084, 18.196], [5.55, 9.42, 19.85], [2.736, 5.102, 13.649], [6.142, 2.441, 13.68], [5.185, 3.797, 14.903], [5.866, 9.48, 14.03], [2.914, 5.963, 19.975], [6.503, 7.006, 16.063], [0.144, 7.805, 17.772], [5.346, 7.886, 17.874], [9.013, 6.123, 15.94], [10.258, 7.431, 14.837], [0.588, 3.935, 14.036], [3.284, 7.206, 13.879], [9.549, 0.525, 14.275], [9.013, 4.101, 14.798], [4.816, 7.941, 15.111], [5.632, 6.069, 19.537], [9.163, 5.918, 13.425], [10.472, 3.757, 16.658], [9.327, 6.034, 18.008], [7.772, 0.894, 17.819]]}, "notes_on_the_results": {"known_limit": "Where our DFT code holds a lanthanide's 4f shell in the core, it uses pslibrary's PAW files with an added f projector. That projector was set by agreement with VASP, so a repeat in VASP isn't wholly independent. "}, "run_times": ["melt and quench of 2 cells with the learned potential PET-MAD, 64 runs (164 atoms): 2,231 to 6,120 s each on 4 vCPUs (AMD EPYC, Intel Xeon).", "r²SCAN relaxation in our DFT code, 128 runs (164 atoms): 119 to 1,340 s each on 16 vCPUs (AMD EPYC, Intel Xeon).", "HSE06 single point in our DFT code, 4 runs (164 atoms): 562 to 1,025 s each on 16 vCPUs (AMD EPYC, Intel Xeon)."]}